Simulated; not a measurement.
{"formula": "NiPt3Sn", "space_group": "Pnma", "property": "magnetic ground state among collinear orders", "method": {"name": "r²SCAN", "program": "dft", "known_error": "On metals of V to Ni other than oxides and halides in our tests, it told rightly whether a magnet has a net moment or is an antiferromagnet in 82 of 96, made strong magnets' net moments 14% too large on average, and gave moments to 13 of 22 that have no magnetic order. Its competing phases and elements may have used any of our builds. Put on one zero, their energies agreed within 0.13 meV per atom in nine of ten, but about one magnetic run in fifty ended in another state."}, "notes": ["The moments are spins alone, and a site's is that within a sphere whose radius is about 0.4 of its atom's shortest bond.", "A label such as Pt1 counts that element's sites, in the structure's order.", "The values with spin–orbit coupling rest on a further run, with no atom moved and the spins started along c. All the others leave it out.", "Moments that are too large can reverse the polarisation's sign, as they do in iron.", "In our tests r²SCAN made most magnetic metals' net moments too large, a few by over half. A weak moment can be several times too large, and even a large one may not be real."], "caution": "Some of these results are doubtful; see the notes after them.", "values": {"magnetic_order": "ferromagnetic", "kind_of_order_is_decided_in_this_method": false, "net_moment_μB_per_formula_unit": 1.23, "magnetisation_T": 0.19, "site_moments_μB": {"Ni": 0.97, "Pt1": 0.15, "Pt2": 0.12, "Pt3": 0.08}, "spin_polarisation_at_fermi_level_percent": -44, "with_spin_orbit": {"sizes_of_spin_moments_μB": {"Ni": 0.92, "Pt": 0.1}, "net_spin_moment_μB_per_formula_unit": 1.14}, "without_it_on_the_same_k_points": {"sizes_of_spin_moments_μB": {"Ni": 0.97, "Pt": 0.12}, "net_spin_moment_μB_per_formula_unit": 1.25}, "list_of_orders": [{"order": "spins opposed in none of the Ni–Ni pairs at 2.76 Å, all at 4.85 Å and 1/4 at 6.26 Å", "energy_meV_per_magnetic_atom": -1.2}, {"order": "parallel spins", "energy_meV_per_magnetic_atom": 0}, {"order": "spins opposed in all of the Ni–Ni pairs at 2.76 Å, none at 4.85 Å and 3/4 at 6.26 Å", "energy_meV_per_magnetic_atom": 1.3}, {"order": "spins opposed in half of the Ni–Ni pairs at 2.76 Å, half at 4.85 Å and 3/4 at 6.26 Å", "energy_meV_per_magnetic_atom": 3.1}]}, "structure": {"cell": {"a": 5.59, "b": 3.972, "c": 13.859}, "sites": [["Ni", "4c", 0.1227, 0.25, 0.0482], ["Pt", "4c", 0.093, 0.25, 0.8608], ["Pt", "4c", 0.1527, 0.25, 0.4575], ["Pt", "4c", 0.168, 0.25, 0.2411], ["Sn", "4c", 0.0868, 0.25, 0.6483]], "relaxed_in": "r²SCAN", "starting_structure": "a calculated one from the Alexandria database"}, "ground_state": {"method": "r²SCAN", "program": "dft", "energy_above_hull_meV_per_atom": 41}, "notes_on_the_results": {"notes": ["By their coarse meshes of k-points, the list's energies can be several meV off.", "The polarisation is averaged over about 0.1 eV, and is negative since it favours the minority spin.", "The magnetic order is undecided, since the lowest states are too close to rank with confidence. One of them has opposed spins and no net moment, and the values are for another.", "This is the lowest state found from 11 collinear starts. The list's distances and energies, per Ni, are from rougher runs with fewer k-points, on the structure relaxed from parallel spins. With the two compared states relaxed and with the full k-points, the best other state lies 0.3 meV per Ni higher. The list leaves out further states, from +5.4 up.", "By our own fit to the orders' energies, the couplings compete. So a non-collinear order, which this search leaves out, is likely to be lower."]}}